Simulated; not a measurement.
{"series": "Wet etching by H₃PO₄, with 6 further water molecules: MO₂(OH)–OMO₂OH", "what_changes": "the element M", "about": "These values are gathered from the members' own records, and the series may have further members that aren't given here. A pair of members is compared in the methods that have both. The methods disagree on it if two put it in opposite orders, each by more than any stated margin, and it's otherwise too close to tell if one is within that margin. Signs are counted likewise. A percentage is null where the mean size is within the margin. Agreement between methods doesn't show that they're right.", "quantities": [{"quantity": "the free-energy barrier at 25 °C, in kJ/mol, as the largest rise from the separate reactants, their complex or an intermediate", "methods_and_checks": ["Each cluster is a free molecule, whose name gives the bond that breaks after a dash, or as atoms 1 and 2 of its SMILES, and one step's rate isn't a film's etch rate. The functionals' values are def2-TZVPD single points by PySCF 2.15.1, in SMD water unless another continuum is named, on B3LYP-D4's structures, which a learned potential proposed, and with B3LYP-D4's vibrations. Any CCSD(T) is Psi4 1.11's DLPNO, with MP2's correction to the basis limit and ωB97M-V's solvation. The separate reactants are the cluster alone, and the etchant with its waters, each at 1 mol/L but for water, which is pure. Every method's barrier is along the path whose top is the lowest found by ωB97M-V, though it may start from a minimum beside that path, and every method's highest free energy is on that same path, which needn't be the lowest by the other methods. These calculations missed their check against measurements. ωB97M-V's barriers are 13 kJ/mol (17%) off on average for molecules in water, and order 49 of 53 clearly different pairs rightly, but its differences are about as far off as the measured ones are large. Against films' etch rates it's 27 kJ/mol (30%) off for Si, Ge and their compounds, and 44 (54%) too low for metals' oxides. It orders only 24 of 35 clear pairs of films rightly, and wrongly makes nitride faster than silica in dilute HF, and Ge slower than Si in H₂O₂.", "A metal starts with at most four neighbours here, fewer than it has in many solids, and so may react far more easily than its film. Its levels include its uptake of water, which is taken to be fast, so they aren't like for like with a nonmetal's. It can take up only the case's own few waters, which it shares with any second metal, so it may still have too few."], "members": [{"member": "MoO₂(OH)–OMoO₂OH", "note": "Binding first.", "ωB97M-V": 30.4, "PBE0-D3(BJ)": 36.8, "LC-ωPBE-D3(BJ)": 21.6}, {"member": "WO₂(OH)–OWO₂OH", "note": "Binding first. Its record lists a doubt.", "ωB97M-V": 39.2, "PBE0-D3(BJ)": 37.3, "r²SCAN-D4": 39.1, "LC-ωPBE-D3(BJ)": 38.7, "ωB97M-V in C-PCM": 65.1}]}, {"quantity": "the path's highest free energy above the separate reactants at 25 °C, in kJ/mol", "methods_and_checks": ["Each cluster is a free molecule, whose name gives the bond that breaks after a dash, or as atoms 1 and 2 of its SMILES, and one step's rate isn't a film's etch rate. The functionals' values are def2-TZVPD single points by PySCF 2.15.1, in SMD water unless another continuum is named, on B3LYP-D4's structures, which a learned potential proposed, and with B3LYP-D4's vibrations. Any CCSD(T) is Psi4 1.11's DLPNO, with MP2's correction to the basis limit and ωB97M-V's solvation. The separate reactants are the cluster alone, and the etchant with its waters, each at 1 mol/L but for water, which is pure. Every method's barrier is along the path whose top is the lowest found by ωB97M-V, though it may start from a minimum beside that path, and every method's highest free energy is on that same path, which needn't be the lowest by the other methods. These calculations missed their check against measurements. ωB97M-V's barriers are 13 kJ/mol (17%) off on average for molecules in water, and order 49 of 53 clearly different pairs rightly, but its differences are about as far off as the measured ones are large. Against films' etch rates it's 27 kJ/mol (30%) off for Si, Ge and their compounds, and 44 (54%) too low for metals' oxides. It orders only 24 of 35 clear pairs of films rightly, and wrongly makes nitride faster than silica in dilute HF, and Ge slower than Si in H₂O₂.", "A metal starts with at most four neighbours here, fewer than it has in many solids, and so may react far more easily than its film. Its levels include its uptake of water, which is taken to be fast, so they aren't like for like with a nonmetal's. It can take up only the case's own few waters, which it shares with any second metal, so it may still have too few."], "members": [{"member": "MoO₂(OH)–OMoO₂OH", "ωB97M-V": 14.8, "PBE0-D3(BJ)": 17.1, "LC-ωPBE-D3(BJ)": 8.6, "ωB97M-V in C-PCM": 19.9}, {"member": "WO₂(OH)–OWO₂OH", "ωB97M-V": -22.0, "PBE0-D3(BJ)": -3.3, "r²SCAN-D4": -21.7, "LC-ωPBE-D3(BJ)": -27.5, "ωB97M-V in C-PCM": -44.2}]}, {"quantity": "the free energy of the whole reaction with the neutral reagent, between separate molecules with no explicit water at 25 °C, in kJ/mol", "methods_and_checks": ["Each cluster is a free molecule, whose name gives the bond that breaks after a dash, or as atoms 1 and 2 of its SMILES, and one step's rate isn't a film's etch rate. The functionals' values are def2-TZVPD single points by PySCF 2.15.1, in SMD water unless another continuum is named, on B3LYP-D4's structures, which a learned potential proposed, and with B3LYP-D4's vibrations. Any CCSD(T) is Psi4 1.11's DLPNO, with MP2's correction to the basis limit and ωB97M-V's solvation. The separate reactants are the cluster alone, and the etchant with its waters, each at 1 mol/L but for water, which is pure.", "Against eight measured equilibria, ωB97M-V's net reactions are 28 kJ/mol (109%) too favourable for the four in which HF replaces a borate's OH, and 6 (47%) off on average for the rest."], "members": [{"member": "MoO₂(OH)–OMoO₂OH", "ωB97M-V": 11.1, "PBE0-D3(BJ)": 13.2, "r²SCAN-D4": 13.8, "LC-ωPBE-D3(BJ)": 11.1, "CCSD(T)": 18.6, "ωB97M-V in C-PCM": 16.7}, {"member": "WO₂(OH)–OWO₂OH", "ωB97M-V": 14.0, "PBE0-D3(BJ)": 14.7, "r²SCAN-D4": 15.7, "LC-ωPBE-D3(BJ)": 13.2, "CCSD(T)": 20.1, "ωB97M-V in C-PCM": 14.7}], "agreement": {"margin": 4.0, "all methods": {"on_each_member's_sign": {"agree": 2, "disagree": 0}, "on_each_pair's_order": {"agree": 0, "disagree": 0, "too_close_to_tell": 1}}, "PBE0-D3(BJ) against ωB97M-V": {"on_each_member's_sign": {"agree": 2, "disagree": 0}, "on_each_pair's_order": {"agree": 0, "disagree": 0, "too_close_to_tell": 1}, "mean_difference": 1.4, "mean_absolute_difference_as_percent_of_the_mean_size": 11.2, "mean_absolute_difference_in_changes_between_members_as_percent_of_their_mean_size": null}, "r²SCAN-D4 against ωB97M-V": {"on_each_member's_sign": {"agree": 2, "disagree": 0}, "on_each_pair's_order": {"agree": 0, "disagree": 0, "too_close_to_tell": 1}, "mean_difference": 2.2, "mean_absolute_difference_as_percent_of_the_mean_size": 17.5, "mean_absolute_difference_in_changes_between_members_as_percent_of_their_mean_size": null}, "LC-ωPBE-D3(BJ) against ωB97M-V": {"on_each_member's_sign": {"agree": 2, "disagree": 0}, "on_each_pair's_order": {"agree": 0, "disagree": 0, "too_close_to_tell": 1}, "mean_difference": -0.4, "mean_absolute_difference_as_percent_of_the_mean_size": 3.2, "mean_absolute_difference_in_changes_between_members_as_percent_of_their_mean_size": null}, "CCSD(T) against ωB97M-V": {"on_each_member's_sign": {"agree": 2, "disagree": 0}, "on_each_pair's_order": {"agree": 0, "disagree": 0, "too_close_to_tell": 1}, "mean_difference": 6.8, "mean_absolute_difference_as_percent_of_the_mean_size": 54.2, "mean_absolute_difference_in_changes_between_members_as_percent_of_their_mean_size": null}, "ωB97M-V in C-PCM against ωB97M-V": {"on_each_member's_sign": {"agree": 2, "disagree": 0}, "on_each_pair's_order": {"agree": 0, "disagree": 0, "too_close_to_tell": 1}, "mean_difference": 3.15, "mean_absolute_difference_as_percent_of_the_mean_size": 25.1, "mean_absolute_difference_in_changes_between_members_as_percent_of_their_mean_size": null}}}]}